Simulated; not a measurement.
{"formula": "Hf2VFe3", "space_group": "R-3m", "property": "surface energy and work function", "of": {"face": "(0 1 -1 2)", "termination": "half a plane of VFe, with Hf at 0.89 Å beneath it as cut"}, "method": {"name": "r²SCAN on a slab", "program": "dft", "known_error": "In our r²SCAN tests on four faces of Fe and Ni, work functions were 0.25 to 1.0 eV too low, and Fe's mean surface energy matched measurement; other magnets' are untested."}, "notes": ["The slab was started in the crystal's magnetic order, and no other was tried at the face.", "The surface stress is rough: in our test on one face of a metal, it went from 0.8 to 1.9 N/m with the mesh and the thickness.", "The moments are sizes, for each element's outermost atoms, however deep those lie. Each is within a sphere whose radius is about 0.4 of its atom's shortest bond, so a change in that bond at the face changes the value by that alone.", "The cut leaves half of one plane on each side, and a face that ends in a whole plane can have very different values.", "The cut breaks 27.8 Hf–Fe (2.93 to 2.94 Å), 11.9 Hf–V (2.95 Å), 8.0 Fe–Fe (2.52 Å), 8.0 Hf–Hf (3.05 to 3.08 Å) and 8.0 V–Fe (2.50 Å) bonds per nm², for the two new faces together.", "The slab is bare and stoichiometric. A learned potential (PET-OMat) chose its cut and starting positions, from which r²SCAN relaxed it. A reconstruction may have been missed, and no other thickness was tried.", "The values leave out spin–orbit coupling.", "The remaining notes are on the crystal's structure and ground state.", "r²SCAN puts the magnetic metals Cr, Fe and Co too low in energy beside many of their compounds, so one that has been made can seem unstable, most of all where that element is among its competing phases.", "r²SCAN can give a metal moments that are too large, or that the real one lacks, and can choose the wrong order."], "structure": {"cell": {"a": 5.034, "c": 12.189}, "sites": [["Hf", "6c", 0, 0, 0.375], ["V", "3a", 0, 0, 0], ["Fe", "9d", 0.5, 0, 0.5]], "relaxed_in": "r²SCAN", "starting_structure": "a calculated one from the Alexandria database", "slab": {"atoms": 36, "thickness_A": 10.6, "surface_cell": {"a": 5.0, "b": 10.07, "gamma": 90.0}}}, "values": {"surface_energy_J_per_m2": 2.63, "work_function_eV": 3.85, "tensile_surface_stress_averaged_over_directions_N_per_m": 1.9, "outer_atoms_move_out_from_slab_middle_A": {"Fe": -0.29, "V": -0.04}, "moment_within_spheres_of_topmost_atoms_μB": {"Fe": 2.39, "V": 2.09, "Hf": 0.33}, "their_moment_within_spheres_in_the_crystal_μB": {"Fe": 2.3, "V": 1.18, "Hf": 0.34}}, "ground_state": {"method": "r²SCAN", "program": "dft", "energy_above_hull_meV_per_atom": 10, "magnetic_order": "ferrimagnetic"}, "notes_on_the_results": {"notes": ["Another cut of this face gives 2.66 J/m², as the mean of its two sides."]}, "run_times": {"this_property": ["The learned potential PET-OMat, first guess at the structure, which DFT may not use (6 atoms): 14 s on 4 vCPUs (Intel Xeon).", "The learned potential PET-OMat, screening and relaxations of candidate slabs, 4 runs (at most 96 atoms): from 43 s (1 face) to 2.8 min (12 faces) on 16 vCPUs (Intel Xeon), summing to 5.1 min.", "r²SCAN relaxation in a fixed cell, 5 runs (spin-polarised, cell with vacuum): from 54 s (18 atoms, 64 k-points, 7 steps) to 3.4 min (36 atoms, 32 k-points, 6 steps) on 16 vCPUs (AMD EPYC), summing to 9.5 min.", "r²SCAN single point, 10 runs (spin-polarised): from 33 s (6 atoms, 1,936 k-points) to 3.8 min (36 atoms, 66 k-points, cell with vacuum) on 16 vCPUs (AMD EPYC), summing to 15 min.", "Together these used 8.0 vCPU-hours.", "These runs were for 5 cuts of its faces together."]}}